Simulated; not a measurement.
{"formula": "ZnGa2O4", "space_group": "Fd-3m", "property": "relaxed structure and ground state", "method": {"name": "revPBE", "program": "dft", "in_general": "The crystal is relaxed with density functional theory in a plane-wave PAW code, using revPBE, a GGA functional, with spin. DFT starts from a learned potential's guess (PET-MAD or PET-OMat) where that lies near the starting structure, and from the starting structure too where the guess goes far. A few collinear magnetic orders are tried wherever a moment survives, and the relaxation keeps the starting symmetry unless such an order lowers it. All this is at 0 K, for perfectly ordered crystals, without zero-point energy, spin–orbit coupling, a Hubbard U or long-range dispersion forces."}, "structure": {"origin_choice": 2, "cell": {"a": 8.506}, "sites": [["Zn", "8a", 0.125, 0.125, 0.125], ["Ga", "16d", 0.5, 0.5, 0.5], ["O", "32e", 0.2617, 0.2617, 0.2617]], "relaxed_in": "revPBE", "starting_structure": "a calculated one from the Materials Project", "before_relaxation": {"space_group": "Fd-3m", "origin_choice": 2, "cell": {"a": 8.342}, "sites": [["Zn", "8a", 0.125, 0.125, 0.125], ["Ga", "16d", 0.5, 0.5, 0.5], ["O", "32e", 0.2615, 0.2615, 0.2615]]}}, "values": {"volume_Å3_per_atom": 10.99, "density_g_per_cm3": 5.8, "formation_energy_eV_per_atom": -1.61, "band_gap_eV": 2.27, "least_direct_gap_eV": 2.44, "magnetic_order": "none"}, "notes_on_the_results": {"notes": ["Relaxed ZnGa₂O₄: space group Fd-3m, 14 atoms in the primitive cell, 10.99 Å³ per atom, 5.80 g/cm³", "Neighbours: Zn has 4 O at 2.01 Å [ZnO₄ tetrahedron]. Ga has 6 O at 2.03 Å [GaO₆ octahedron, angles 84 to 96°]. O has 1 Zn at 2.01 Å and 3 Ga at 2.03 Å. The shortest Ga–Ga distance is 3.01 Å, Zn–Ga 3.53 Å and Zn–Zn 3.68 Å.", "Formation energy: −1.610 eV per atom, from hcp Zn (space group P6_3/mmc), α-Ga (space group Cmce) and O₂ molecules.", "Magnetism: no moments survive from a start with parallel spins.", "Band gap (revPBE): 2.27 eV, indirect, from a point near k = (0.56, 0.56, 0) to Γ. The least direct gap is 2.44 eV, at Γ. Here k is in the reciprocal axes of the conventional cell."]}, "run_times": {"this_calculation": ["revPBE single point, 2 runs (14 atoms): 3 s (6×6×6 k-mesh) and 6 s (4×4×4 k-mesh, spin-polarised) on 4 vCPUs (Intel Xeon).", "revPBE relaxation (14 atoms, 4×4×4 k-mesh, 7 steps): 8 s on 4 vCPUs (AMD EPYC).", "revPBE single point with band energies, 2 runs (14 atoms, 4×4×4 k-mesh): 2 s (bands at 9 k-points) and 6 s (bands at 33 k-points) on 4 vCPUs.", "Together these used 1.7 vCPU-minutes."]}}